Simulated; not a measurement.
{"formula": "TiGeSi", "space_group": "Cmcm", "property": "surface energy and work function", "of": {"face": "(1 1 0)", "termination": "Ti, with Si at 0.49 Å beneath it as cut"}, "method": {"name": "r²SCAN on a slab", "program": "dft", "known_error": "In our r²SCAN tests, work functions were 0.2 eV too low on average and up to 0.7 (37 faces of 16 crystals), and five elements' mean surface energies within 21% of measurement; compounds' are untested."}, "notes": ["The surface stress is rough: in our test on one face of a metal, it went from 0.8 to 1.9 N/m with the mesh and the thickness.", "The cut breaks 22.9 Ti–Ge (2.62 to 3.01 Å), 7.6 Si–Si (2.54 Å) and 7.6 Ti–Si (2.67 Å) bonds per nm², besides 7.6 Ge–Si (3.18 Å) contacts, for the two new faces together.", "The slab is bare and stoichiometric. A learned potential (PET-OMat) chose its cut and starting positions, from which r²SCAN relaxed it. A reconstruction may have been missed, and no other thickness was tried."], "structure": {"cell": {"a": 3.575, "b": 14.085, "c": 3.608}, "sites": [["Ti", "4c", 0, 0.1088, 0.25], ["Ge", "4c", 0, 0.4366, 0.25], ["Si", "4c", 0, 0.7499, 0.25]], "relaxed_in": "r²SCAN", "starting_structure": "a calculated one from the Alexandria database", "slab": {"atoms": 30, "thickness_A": 17.3, "surface_cell": {"a": 3.61, "b": 7.27, "gamma": 90.0}}}, "values": {"surface_energy_J_per_m2": 1.71, "work_function_eV": 3.54, "tensile_surface_stress_averaged_over_directions_N_per_m": 1.4, "outer_atoms_move_out_from_slab_middle_A": {"Ti": -0.26}}, "ground_state": {"method": "r²SCAN", "program": "dft", "energy_above_hull_meV_per_atom": 56, "magnetic_order": "none"}, "run_times": {"this_property": ["The learned potential PET-OMat, first guess at the structure, which DFT may not use (6 atoms): 6 s on 4 vCPUs (AMD EPYC).", "The learned potential PET-OMat, screening and relaxations of candidate slabs, 3 runs (at most 112 atoms): from 33 s (1 face) to 2.7 min (13 faces) on 16 vCPUs (AMD EPYC), summing to 3.9 min.", "r²SCAN relaxation in a fixed cell (12 atoms, 110 k-points, cell with vacuum, 4 steps): 32 s on 4 vCPUs (Intel Xeon 6975P-C).", "r²SCAN relaxation in a fixed cell, 3 runs (cell with vacuum): from 36 s (30 atoms, 50 k-points, 5 steps) to 1.7 min (48 atoms, 33 k-points, 6 steps) on 16 vCPUs (AMD EPYC), summing to 2.9 min.", "r²SCAN single point, 2 runs: 30 s (6 atoms, 2,400 k-points) and 31 s (12 atoms, 240 k-points, cell with vacuum) on 4 vCPUs.", "r²SCAN single point, 6 runs: from 17 s (6 atoms, 2,304 k-points) to 2.0 min (48 atoms, 64 k-points, cell with vacuum) on 16 vCPUs (AMD EPYC), summing to 4.5 min.", "Together these used 3.1 vCPU-hours.", "These runs were for 4 cuts of its faces together."]}}